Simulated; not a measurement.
{"step": "CH4* → CH3* + H*", "covered_by": "CH3*, 6 in the cell, or 3.8 a nm²", "face": "PtSi(011)", "about": "Part of a network of reactions for the thermal atomic layer deposition of PtSi on itself. The slab was cut from the crystal at rev-vdW-DF2's lattice (a = 5.657, b = 3.626, c = 5.967 Å), and is 8.2 Å thick, with its lowest 50% of atoms held and Si outermost. In rev-vdW-DF2 it had the lowest surface energy of 37 endings of 9 low-index faces that aren't polar, each in its smallest cell, at chemical potentials midway between those of the film's equilibria with its two neighbouring solids. In rev-vdW-DF2's tests of this slab with Cl, CO and an adatom, a finer k-mesh than the energies' moved an energy of adsorption by up to 0.02 eV (1.4%), and more held layers by 0.11 eV (9.7%), where the percentages are of those energies' mean size.", "method": "Plane-wave PAW DFT in our DFT code. rev-vdW-DF2 made the structures and vibrations, from starts that learned potentials proposed, and r²SCAN+rVV10, optB88-vdW and RPBE are single points on those structures. optB88-vdW is close kin to rev-vdW-DF2, so their agreement shows little. RPBE has no dispersion, so it binds large fragments too weakly, to the slab and to each other. A star marks what is adsorbed. Energies are electronic, with no zero-point energy unless they say so. PET-MAD ran with D3 dispersion. The slab is Pt48Si48, with its lowest 48 atoms held, in a cell of 1.58 nm² by 25 Å, with a dipole correction. Its k-mesh is 2×2 shifted for structures and 2×2 shifted for energies, which are extrapolated from a Gaussian smearing of 0.2 eV. Each energy had a search for lower electronic states. rev-vdW-DF2's also tested for a magnet, and the other methods have spin only where it found one. In a bond or a structure the slab's atoms are marked (s) and the layer's (l), and z is from the slab's highest atom under the layer alone. Atoms count as bonded within 1.22 times the sum of their covalent radii plus 0.1 Å, and hollows of different stacking aren't told apart. Wavenumbers are with the slab held still, so by the reduced mass the stretch of a bond to one of its atoms is too low, by up to about half where that atom is much the lighter. The layer is held still too, so the stretch of a heavy atom's bond to one of its light atoms can be several times too low. The layer's copies are spectators, and whatever the equation names is added to them. Every structure has that same count, which stay whole on the slab but are arranged anew, and its energy is taken against the layer alone, as its own search arranged it, which needn't be the lowest way. What is added can squeeze the spectators into the rest of a small cell, which can cost more than on a wide face at this coverage. Only a metal atom that is added, bare or in a complex, may bond to spectators, and not if one of its ligands is their like. Any other bond to one counts as another species, and so as another step. Whether such a layer would form, or last at a process's temperature, isn't tested here. Each reactant and product is at its lowest found, in a cell of its own with the whole layer.", "the_layer_alone_in_rev-vdW-DF2": {"copies_by_their_bonds": {"C to 1 Si": 6}}, "search": "The learned potential PET-MAD began 18 scans and 40 guesses with the bonds half made, tried tops in 112 further arrangements of the spectators, and refined the lowest. A further search put DFT's top on the clean face among the spectators. DFT tried only the lowest few paths, and a lower one may exist. Moves between sites, of the spectators too, are taken to be faster than the step.", "known_errors": ["Against 15 barriers of small molecules on Ru, Rh, Ir and NiAl, derived from measurements (three are those of functionals that match molecular beams, one of them RPBE), the mean absolute error was 0.41 eV (46% of the mean size) in rev-vdW-DF2, 0.50 (55%) in r²SCAN+rVV10, 0.35 (39%) in optB88-vdW and 0.16 (18%) in RPBE. On average rev-vdW-DF2 put the 7 from the gas 0.56 eV (77%) too low, the 5 splittings on the surface 0.29 eV (31%) too low and the 3 recombinations 0.28 eV (22%) too high. In rev-vdW-DF2, 29 differences between them of over 0.2 eV (0.87 on average) were 58% off, and 86% had the right sign. So rev-vdW-DF2 missed our pass mark (0.2 eV and 25%, with differences under 50% off and 85% right in sign). RPBE met it. Trends between faces are barely tested. No measured case had a halogen, a precursor or a large ligand, or was on Mo or a silicide.", "That check is of clean faces. Among spectators only two values were checked, water's binding among O on Ru and CO's barrier to burning among O on Rh (with 0.44 of a layer, against the measured 0.5), and the mean absolute error was 0.18 eV (20% of the mean size) in rev-vdW-DF2, 0.33 (37%) in r²SCAN+rVV10, 0.18 (21%) in optB88-vdW and 0.27 (30%) in RPBE. These are too few for a pass.", "A lower arrangement may exist. A fragment that is no step's reactant has seldom had such a start.", "Of 161 random states and tops on covered faces, a search twice as long from another seed found one lower by over 0.1 eV for 29 (18%), by 1.12 eV at most, and only a higher one for 25. It found one for 1 of the 2 that had none.", "In 14 random cases with no spin in the narrower cells, VASP's r²SCAN+rVV10 gave the saddles' heights over their two ends within 0.008 eV of this program's on average (1.0% of their mean size), and 0.04 eV at worst."], "outcome": "The top is a saddle that was converged on DFT's forces, with a negative curvature along its mode. DFT relaxations from its two sides gave the structures before and after it. Those could stop at 0.05 eV/Å, so either may be a shelf and no true minimum.", "top_above_the_reactants_eV": {"covered": {"rev-vdW-DF2": 1.4, "r²SCAN+rVV10": 1.34, "optB88-vdW": 1.54, "RPBE": 1.63, "range": "0.29 eV, 20% of their mean size (0.20 eV without RPBE)"}, "clean": {"rev-vdW-DF2": 1.23, "r²SCAN+rVV10": 1.14, "optB88-vdW": 1.36, "RPBE": 1.44}}, "top_above_the_free_molecule_eV": {"covered": {"rev-vdW-DF2": 1.23, "r²SCAN+rVV10": 1.16, "optB88-vdW": 1.31, "RPBE": 1.72, "range": "0.56 eV, 41% of their mean size (0.15 eV without RPBE)", "signs": "agree"}, "clean": {"rev-vdW-DF2": 1.1, "r²SCAN+rVV10": 0.98, "optB88-vdW": 1.18, "RPBE": 1.51}}, "top_above_the_products_eV": {"covered": {"rev-vdW-DF2": 2.34, "r²SCAN+rVV10": 2.58, "optB88-vdW": 2.42, "RPBE": 2.43, "range": "0.24 eV, 10% of their mean size (0.24 eV without RPBE)"}, "clean": {"rev-vdW-DF2": 2.31, "r²SCAN+rVV10": 2.53, "optB88-vdW": 2.39, "RPBE": 2.39}}, "reaction_energy_eV": {"covered": {"rev-vdW-DF2": -0.93, "r²SCAN+rVV10": -1.23, "optB88-vdW": -0.89, "RPBE": -0.8, "range": "0.43 eV, 45% of their mean size (0.34 eV without RPBE)", "signs": "agree"}, "clean": {"rev-vdW-DF2": -1.07, "r²SCAN+rVV10": -1.39, "optB88-vdW": -1.03, "RPBE": -0.95}}, "rise_of_the_top_from_the_clean_face_eV": {"rev-vdW-DF2": 0.14, "r²SCAN+rVV10": 0.18, "optB88-vdW": 0.13, "RPBE": 0.21, "range": "0.08 eV, 48% of their mean size (0.05 eV without RPBE)", "signs": "agree"}, "rates": {"about": "By transition-state theory, at kT/h over the highest in free energy of the top and the two sides, with no tunnelling, diffusion or count of equivalent paths. Where two fragments meet, a constant is per site, and is to be multiplied by both coverages. The adsorbate's atoms vibrate harmonically on a rigid slab, with imaginary modes and those under 50 cm⁻¹ raised to that, which understates the entropy of what is loosely bound. They leave out the layer's own vibrations and the entropy of its arrangements.", "°C": [200, 300, 400], "forward": {"rev-vdW-DF2_zero_point_change_to_the_top_eV": -0.12, "rev-vdW-DF2_prefactor_over_the_top_at_300_°C_per_s": "1.7e+10", "log10_rate_constant_per_s": {"rev-vdW-DF2": [-3.4, -1.1, 0.6], "r²SCAN+rVV10": [-2.8, -0.5, 1.0], "optB88-vdW": [-4.8, -2.2, -0.4], "RPBE": [-5.8, -3.1, -1.1], "range": [3.0, 2.6, 2.1], "range_without_RPBE": [2.0, 1.7, 1.4]}}, "backward": {"rev-vdW-DF2_zero_point_change_to_the_top_eV": -0.07, "rev-vdW-DF2_prefactor_over_the_top_at_300_°C_per_s": "7.6e+12", "log10_rate_constant_per_s": {"rev-vdW-DF2": [-11.3, -7.1, -4.1], "r²SCAN+rVV10": [-13.9, -9.2, -5.9], "optB88-vdW": [-12.2, -7.8, -4.7], "RPBE": [-12.3, -7.9, -4.8], "range": [2.6, 2.1, 1.8], "range_without_RPBE": [2.6, 2.1, 1.8]}}, "from_the_gas": {"about": "Of an ideal gas that is trapped at every collision, and then either leaves or takes this step, on 15 sites a nm². It assumes a free way to where the path begins, which may be a ready hole in the layer, so the real chance may be orders of magnitude lower.", "collisions_per_site_and_s_at_10_Pa": [20000.0, 18000.0, 17000.0], "log10_chance_per_collision_if_the_way_in_is_free": {"rev-vdW-DF2": [-14.5, -12.3, -10.7], "r²SCAN+rVV10": [-13.7, -11.6, -10.1], "optB88-vdW": [-15.3, -12.9, -11.2], "RPBE": [-19.7, -16.5, -14.3], "range": [6.0, 4.9, 4.2], "range_without_RPBE": [1.6, 1.3, 1.1]}}}, "in_rev-vdW-DF2": {"apart": {"CH4*": "it lies clear of the slab", "CH3*": "C to 1 Si", "H*": "H to 1 Si"}, "along_the_path": {"before": {"eV_against_the_top_on_the_structures_mesh": -1.38, "parting_C1–H4_Å": 1.1, "bonded": "it lies clear of the slab"}, "top": {"eV_against_the_top_on_the_structures_mesh": 0.0, "parting_C1–H4_Å": 1.39, "bonded": "C to 1 Si; H to 1 Si"}, "after": {"eV_against_the_top_on_the_structures_mesh": -1.44, "parting_C1–H4_Å": 2.81, "bonded": "C to 1 Si; H to 1 Pt"}}, "at_the_top": {"bonds_to_the_slab_Å": {"C1–Si(s)": [2.17], "H4–Si(s)": [1.77]}, "own_bonds_Å": {"C1–H2": 1.1, "C1–H3": 1.1, "C1–H4": 1.39, "C1–H5": 1.1}, "bader_charge_e": -0.22, "bader_charges_e": {"C1": -0.45, "H2": 0.06, "H3": 0.05, "H4": 0.06, "H5": 0.06}, "work_function_eV": {"the_layer_alone": 4.23, "with_it": 3.98}, "wavenumbers_cm-1": "1186i 110 152 170 402 528 784 998 1126 1354 1379 1497 2910 2970 3060", "to_the_nearest_spectators_Å": ["H5–H(l) 2.40", "H3–H(l) 2.42", "H5–H(l) 3.33"], "structure_Å": "C1 0.00 0.00 1.83; H2 0.50 -0.98 1.85; H3 -1.01 -0.06 2.26; H4 0.58 0.64 0.74; H5 0.55 0.74 2.44; Si(s) -0.88 0.20 -0.15; H(l) -0.53 2.88 2.23; H(l) -2.93 -1.55 2.30; H(l) 3.73 1.52 1.85"}}, "run_times": ["a search for a fragment's layers with the learned potential PET-MAD (176 atoms): 6,573 s on 16 vCPUs (AMD EPYC).", "anneals by molecular dynamics, and relaxations with a learned potential, and not DFT (120 atoms): 118 s on one shared H100.", "relaxations with a learned potential, and not DFT (120 atoms): 1 s on one shared H100.", "rev-vdW-DF2 relaxation of a slab in our DFT code, 4 runs (120 atoms): 216 to 423 s each on 16 vCPUs (AMD EPYC).", "rev-vdW-DF2 single point on a slab in our DFT code, with a search for lower electronic states, 3 runs (120 to 125 atoms): 105 to 474 s each on 16 vCPUs (AMD EPYC, Intel Xeon).", "a search for a fragment's poses with the learned potential PET-MAD (101 atoms): 178 s on 16 vCPUs (AMD EPYC).", "a search for a step's saddles with the learned potential PET-MAD, 3 runs (101 to 125 atoms): 1,036 to 2,094 s each on 16 vCPUs (AMD EPYC).", "a search for a fragment's poses among spectators with the learned potential PET-MAD (125 atoms): 437 s on 16 vCPUs (AMD EPYC).", "rev-vdW-DF2 search for a saddle and its ends in our DFT code, with the learned potential PET-MAD choosing the steps, 3 runs (125 atoms): 640 to 2,312 s each on 16 vCPUs (AMD EPYC, Intel Xeon).", "r²SCAN+rVV10 single point on a slab in our DFT code, with a search for lower electronic states, 2 runs (120 to 125 atoms): 239 to 526 s each on 16 vCPUs (AMD EPYC, Intel Xeon).", "optB88-vdW single point on a slab in our DFT code, with a search for lower electronic states, 2 runs (120 to 125 atoms): 70 to 197 s each on 16 vCPUs (AMD EPYC, Intel Xeon).", "RPBE single point on a slab in our DFT code, with a search for lower electronic states, 2 runs (120 to 125 atoms): 45 to 55 s each on 16 vCPUs (AMD EPYC, Intel Xeon).", "rev-vdW-DF2 force constants of an adsorbate by finite differences in our DFT code (125 atoms): 579 s on 16 vCPUs (AMD EPYC)."]}